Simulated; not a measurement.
{"formula": "Rb4ICl3", "space_group": "I4/mmm", "property": "relaxed structure and formation energy", "method": {"name": "r²SCAN+rVV10", "program": "dft"}, "notes": ["A learned potential took the relaxation's first steps, and DFT finished it. No distortion of lower symmetry was looked for, except any that an order of spins or orbitals brings, so the crystal may be unstable against one.", "The values with spin–orbit coupling rest on a further run, with no atom moved. All the others leave it out.", "The hull is built from a list of measured and predicted phases of these elements, in the same method. Most of those were relaxed by a learned potential and then loosely by DFT, which in a few left the potential's cell as it was.", "A label such as Rb1 counts that element's sites, in the structure's order.", "The formation energy is relative to bcc Rb, solid I₂ and Cl₂ molecules.", "Our list of phases has no other structure of this formula, so none was compared.", "The gap of a halide in r²SCAN+rVV10 is typically 25 to 35% too narrow, by our tests.", "With spin–orbit coupling a gap in r²SCAN+rVV10 is usually too narrow, so it needn't be nearer the real one than the gap without."], "structure": {"cell": {"a": 6.804, "c": 13.472}, "sites": [["Rb", "4c", 0, 0.5, 0], ["Rb", "4e", 0, 0, 0.2642], ["I", "2a", 0, 0, 0], ["Cl", "2b", 0, 0, 0.5], ["Cl", "4d", 0, 0.5, 0.25]], "relaxed_in": "r²SCAN+rVV10", "before_relaxation": {"source": "a calculated one from the Alexandria database", "space_group": "I4/mmm", "cell": {"a": 6.954, "c": 13.754}, "sites": [["Rb", "4c", 0, 0.5, 0], ["Rb", "4e", 0, 0, 0.2649], ["I", "2a", 0, 0, 0], ["Cl", "2b", 0, 0, 0.5], ["Cl", "4d", 0, 0.5, 0.25]]}}, "values": {"formation_energy_eV_per_atom": -2.1, "energy_above_hull_meV_per_atom": 39, "cohesive_energy_eV_per_atom": 3.19, "band_gap_eV": 4.83, "gap_is_direct": false, "least_direct_gap_eV": 4.85, "density_g_per_cm3": 3.06, "volume_Å3_per_atom": 38.98, "magnetic_order": "none", "formation_energy_with_spin_orbit_eV_per_atom": -2.096, "band_gap_with_spin_orbit_eV": 4.56, "least_direct_gap_with_spin_orbit_eV": 4.58, "dimensions_of_bonding": 3, "is_polar": false, "nearest_neighbours_Å": {"Rb–Cl": 3.18, "Rb–I": 3.4}, "neighbours": {"Rb1": "4 Cl (2 at 3.37 and 2 at 3.40 Å) and 2 I at 3.40 Å [RbCl₄I₂ octahedron]", "Rb2": "5 Cl (1 at 3.18 and 4 at 3.41 Å) and 1 I at 3.56 Å [RbCl₅I octahedron, angles 87 to 93°]", "I": "6 Rb (4 at 3.40 and 2 at 3.56 Å)", "Cl1": "6 Rb (2 at 3.18 and 4 at 3.40 Å)", "Cl2": "6 Rb (2 at 3.37 and 4 at 3.41 Å)"}, "lowest_mixture_of_other_formulas": [{"formula": "RbCl", "space_group": "Pm-3m", "share_of_atoms": 0.75, "formation_energy_eV_per_atom": -2.282, "structure_is_from": "the Materials Project"}, {"formula": "RbI", "space_group": "Fm-3m", "share_of_atoms": 0.25, "formation_energy_eV_per_atom": -1.71, "structure_is_from": "the Materials Project"}], "energy_above_that_mixture_meV_per_atom": 39}, "notes_on_the_results": {"notes": ["The RbCl in the mixture lies 5 meV per atom below its usual form, which is in space group Fm-3m (COD 9009736).", "The relaxed crystal is itself among the listed phases, one from Alexandria.", "No moments survive from a start with parallel spins.", "The band gap is indirect, from the zone-boundary point k = (0, 0, 1) to Γ. The least direct gap lies at Γ. Here k is in the reciprocal axes of the conventional cell."], "on_the_method": {"known_error": "On compounds with a large volume per atom in our tests, it missed measured formation enthalpies by 0.06 eV per atom and volumes by 1.7% on average. Its competing phases and elements may have used any of our builds. Put on one zero, their energies agreed within 0.13 meV per atom in nine of ten, but about one magnetic run in fifty ended in another state."}}, "run_times": {"relaxation_and_ground_state": ["The learned potential PET-MAD, first guess at the structure, which DFT may not use (8 atoms): 21 s on 4 vCPUs (Intel Xeon).", "r²SCAN+rVV10 single point, 2 runs (8 atoms): 5 s (16 k-points) and 12 s (32 k-points, spin-polarised) on 4 vCPUs (Intel Xeon).", "r²SCAN+rVV10 relaxation (8 atoms, 32 k-points, 5 steps): 13 s on 4 vCPUs (Intel Xeon).", "r²SCAN+rVV10 relaxation (8 atoms, 147 k-points, 2 steps): 9 s on 16 vCPUs (Intel Xeon).", "r²SCAN+rVV10 single point with band energies, 2 runs (8 atoms, 32 k-points): 11 s (bands at 6 k-points) and 22 s (bands at 40 k-points) on 4 vCPUs (Intel Xeon).", "r²SCAN+rVV10+SOC single point with band energies, 2 runs (8 atoms, 16 k-points): 5 s (bands at 8 k-points) and 12 s (with a search for the band edges over many further k-points) on 16 vCPUs (Intel Xeon).", "Together these used 13 vCPU-minutes."]}}